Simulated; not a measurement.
{"formula": "SrPd2InSn", "space_group": "P4/nmm", "property": "electric field gradients and quadrupole couplings", "method": {"name": "r²SCAN", "program": "our DFT code", "known_error": "In our tests on 74 crystals, 83 quadrupole couplings of various elements lay typically 10% from the measured ones, and within 25% four times in five, though small ones can be far off."}, "notes": ["The gradients are for atoms at rest. Vzz is the tensor's principal value of largest size. A coupling is the size of eQVzz/h, for the isotope's tabulated quadrupole moment Q (Stone, IAEA, INDC(NDS)-0833, 2021). A site's number counts its element's sites in the structure's order.", "Spin–orbit coupling is left out, which can move the gradients at and beside In and Sn. In our tests it moved some heavy elements' by next to nothing, and Bi's in Bi₂Se₃ by over half."], "caution": "Some of these results are doubtful; see the notes after them.", "structure": {"origin_choice": 2, "cell": {"a": 4.642, "c": 10.826}, "sites": [["Sr", "2c", 0.25, 0.25, 0.241], ["Pd", "2a", 0.75, 0.25, 0], ["Pd", "2c", 0.25, 0.25, 0.6345], ["In", "2b", 0.75, 0.25, 0.5], ["Sn", "2c", 0.25, 0.25, 0.8785]], "relaxed_in": "r²SCAN", "starting_structure": "a calculated one from the Open Quantum Materials Database"}, "values": {"sites": {"Sr": {"Vzz_1e21_V_per_m2": 1.34, "asymmetry": 0.0, "isotope": "87Sr", "quadrupole_coupling_size_MHz": 9.92, "highest_NQR_line_MHz": 1.65}, "Pd1": {"Vzz_1e21_V_per_m2": 3.76, "asymmetry": 0.0, "isotope": "105Pd", "quadrupole_coupling_size_MHz": 60.1, "highest_NQR_line_MHz": 18.0}, "Pd2": {"Vzz_1e21_V_per_m2": -1.43, "asymmetry": 0.0, "isotope": "105Pd", "quadrupole_coupling_size_MHz": 22.8, "highest_NQR_line_MHz": 6.84}, "In": {"Vzz_1e21_V_per_m2": -1.57, "asymmetry": 0.0, "Vzz_axis": "along c", "isotope": "115In", "quadrupole_coupling_size_MHz": 29.3, "highest_NQR_line_MHz": 4.88}, "Sn": {"Vzz_1e21_V_per_m2": -0.29, "asymmetry": 0.0}}}, "ground_state": {"method": "r²SCAN", "program": "our DFT code", "energy_above_hull_meV_per_atom": 1, "magnetic_order": "none"}, "notes_on_the_results": {"notes": ["At In, a coarser mesh of k-points changes the gradient by 14%.", "By Löwdin's projections, In's p orbital along the axis of Vzz holds 0.75 electrons, and the two across it 0.67 each on average. These counts move charge from anions to cations, so they compare only between sites with like neighbours, and to about 0.03 electron. In our tests an imbalance of under 0.2 electron followed the gradient poorly.", "The gradient at Pd1 and Pd2 is what is left of large parts that cancel. In our repeats of gradients over 0.3 × 10²¹ V/m² that passed our other checks, our DFT code's and VASP's sizes differed by over a quarter at 3 of 36 sites of Pd and 12 of 55 of Pt.", "At Sr, Pd1, Pd2 and Sn, a coarser mesh of k-points may change the gradient by up to a quarter, or by 0.04 × 10²¹ V/m² where it is small."]}, "run_times": {"this_property": ["Our DFT code, r²SCAN single point with electric field gradients (10 atoms, 1,620 k-points): 18 s on 16 vCPUs (AMD EPYC).", "Our DFT code, r²SCAN single point with electric field gradients (10 atoms, 784 k-points): 35 s on 4 vCPUs (AMD EPYC).", "Our DFT code, r²SCAN single point (10 atoms, 384 k-points): 35 s on 4 vCPUs (AMD EPYC).", "Together these used 9.5 vCPU-minutes."]}}